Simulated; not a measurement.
{"formula": "Y2Rh5ZnGe2", "space_group": "P4/mbm", "property": "relaxed structure and formation energy", "method": {"name": "r²SCAN", "program": "dft", "known_error": "On alloys and other crystals with few anions or none in our tests, it missed measured formation enthalpies by 0.05 eV per atom and volumes by 1.5% on average. Its competing phases and elements may have used any of our builds. Put on one zero, their energies agreed within 0.13 meV per atom in nine of ten, but about one magnetic run in fifty ended in another state."}, "notes": ["A learned potential took the relaxation's first steps, and DFT finished it. No distortion of lower symmetry was looked for, except any that an order of spins or orbitals brings, so the crystal may be unstable against one.", "The hull is built from a list of measured and predicted phases of these elements, in the same method. Most of those were relaxed by a learned potential and then loosely by DFT, which in a few left the potential's cell as it was.", "In our tests the cohesive energies of 22 transition metals missed by 0.4 eV per atom on average, and a compound carries its elements' errors in proportion.", "The states at the Fermi level are averaged over about 0.1 eV.", "A label such as Rh1 counts that element's sites, in the structure's order.", "The formation energy is relative to hcp Y (ferromagnetic in r²SCAN, unlike the real metal; the moments lower that metal by about 40 meV per Y atom), fcc Rh, hcp Zn and diamond Ge.", "Our list of phases has no other structure of this formula, so none was compared."], "values": {"formation_energy_eV_per_atom": -0.791, "energy_above_hull_meV_per_atom": 40, "cohesive_energy_eV_per_atom": 5.26, "band_gap_eV": 0.0, "states_at_fermi_level_per_eV_per_atom": 0.18, "unenhanced_sommerfeld_coefficient_mJ_per_K2_per_mol_of_atoms": 0.43, "density_g_per_cm3": 9.09, "volume_Å3_per_atom": 16.5, "magnetic_order": "none", "dimensions_of_bonding": 3, "is_polar": false, "nearest_neighbours_Å": {"Rh–Ge": 2.46, "Rh–Zn": 2.73, "Y–Ge": 2.75}, "neighbours": {"Y": "3 Ge (1 at 2.75 and 2 at 2.95 Å), 10 Rh (2 at 2.95, 4 at 3.09 and 4 at 3.14 Å) and 2 Y at 3.50 Å", "Rh1": "4 Ge at 2.47 Å, 4 Rh at 2.93 Å and 4 Y at 2.95 Å", "Rh2": "2 Ge at 2.46 Å (91° apart), 2 Zn at 2.73 Å, 4 Rh (1 at 2.93, 2 at 2.97 and 1 at 3.13 Å) and 4 Y (2 at 3.09 and 2 at 3.14 Å)", "Zn": "8 Rh at 2.73 Å [cube]", "Ge": "6 Rh (4 at 2.46 and 2 at 2.47 Å) and 3 Y (1 at 2.75 and 2 at 2.95 Å)"}, "shortest_distances_of_other_pairs_Å": {"Ge–Ge": 3.48, "Zn–Zn": 3.5, "Y–Zn": 3.59, "Zn–Ge": 3.83}, "lowest_mixture_of_other_formulas": [{"formula": "YRh2Ge", "space_group": "P6_3/mmc", "share_of_atoms": 0.756, "formation_energy_eV_per_atom": -0.926, "structure_is_from": "the Materials Project"}, {"formula": "Rh6Zn5Ge", "space_group": "Cmmm", "share_of_atoms": 0.133, "formation_energy_eV_per_atom": -0.528, "structure_is_from": "Alexandria"}, {"formula": "Rh3Zn4", "space_group": "R-3", "share_of_atoms": 0.078, "formation_energy_eV_per_atom": -0.451, "structure_is_from": "Alexandria"}, {"formula": "YRh2", "space_group": "Fd-3m", "share_of_atoms": 0.033, "formation_energy_eV_per_atom": -0.774, "structure_is_from": "the Materials Project"}], "energy_above_that_mixture_meV_per_atom": 40}, "structure": {"cell": {"a": 9.715, "c": 3.497}, "sites": [["Y", "4g", 0.1731, 0.6731, 0], ["Rh", "2c", 0, 0.5, 0.5], ["Rh", "8j", 0.0667, 0.2057, 0.5], ["Zn", "2a", 0, 0, 0], ["Ge", "4g", 0.3734, 0.8734, 0]], "relaxed_in": "r²SCAN", "before_relaxation": {"source": "a calculated one from the Alexandria database", "space_group": "P4/mbm", "cell": {"a": 9.761, "c": 3.549}, "sites": [["Y", "4g", 0.1732, 0.6732, 0], ["Rh", "2c", 0, 0.5, 0.5], ["Rh", "8j", 0.0663, 0.2054, 0.5], ["Zn", "2a", 0, 0, 0], ["Ge", "4g", 0.3734, 0.8734, 0]]}}, "notes_on_the_results": {"notes": ["No lower state came from starting with parallel spins.", "Its electrons could fill whole bands, but these overlap the next by at least 1.79 eV."]}, "run_times": {"relaxation_and_ground_state": ["The learned potential PET-MAD, first guess at the structure, which DFT may not use (20 atoms): 12 s on 4 vCPUs (AMD EPYC).", "r²SCAN single point, 2 runs (20 atoms): 28 s (108 k-points, light settings) and 40 s (32 k-points, spin-polarised) on 4 vCPUs (Intel Xeon).", "r²SCAN single point, 3 runs (20 atoms): from 14 s (108 k-points, spin-polarised, light settings) to 23 s (288 k-points) on 16 vCPUs (Intel Xeon), summing to 58 s.", "r²SCAN relaxation (20 atoms, 112 k-points, 5 steps): 23 s on 16 vCPUs (Intel Xeon).", "r²SCAN single point with band energies (20 atoms, 126 k-points, bands at 96 k-points): 23 s on 16 vCPUs (Intel Xeon).", "Together these used 33 vCPU-minutes."]}}